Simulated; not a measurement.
{"formula": "La3AcH8", "space_group": "Pm-3m", "property": "orbital make-up of the electronic states", "method": {"name": "r²SCAN, with Löwdin's projections of the states", "program": "our DFT code", "known_error": "In our tests on 61 crystals, our DFT code and VASP agreed within 0.05 eV on a centre and 1 point on a share nine times in ten, but another choice of orbitals often changes a share by 10 to 60% of itself, and typically moves a centre by 0.1 eV, or by 0.3 for an early metal's d and 0.7 for a metal's p."}, "notes": ["Our DFT code projects the states on free atoms' orbitals, made orthogonal by Löwdin's method, and our own script averages over energy, so counts and shares are approximate.", "A shell's centre is the mean energy of the middle 80% of its filled states, over all its element's atoms, and its marks are the means around their 10% and 90% points. Its count includes its share of the bonds, so a formally empty shell has one too.", "Energies are from the Fermi level, and states are counted down to −12 eV, or −17 for La 5d and Ac 6d. A shell may have gaps between its marks, so its centre is a mean and needn't be a level. Weight in a distant band can pull a mark far out, and the centre too.", "Densities of states are of both spins, and are converged to about 5%, except beside narrow peaks and in dips. Those at the Fermi level are averaged over about 0.1 eV, so beside a steep edge they take in its tail.", "The rest of the states lies in shells that aren't named, such as most elements' outer s, or in no orbital, as between the atoms. Most metals' empty p shells aren't projected on, so their neighbours' counts and shares take in part of that weight.", "The d shells of La and Ac are wide enough to take in part of the neighbours' states, so their weight in the filled states and at the Fermi level can be too high.", "The f shell of La is empty in the free atom, so its count is mixed in from other states, and its weight in the filled states and at the Fermi level depends much on the projection.", "The f shell of Ac is empty in the free atom, so its count is mixed in from other states, and its weight in the filled states and at the Fermi level depends much on the projection.", "The values leave out spin–orbit coupling."], "values": {"filled_shells": {"La 5d": {"electrons_per_atom": 2.0, "centre_eV": -2.78, "lower_mark_eV": -5.1, "upper_mark_eV": -0.2}, "La 4f": {"electrons_per_atom": 0.1, "centre_eV": -2.87, "lower_mark_eV": -4.4, "upper_mark_eV": -0.2}, "Ac 6d": {"electrons_per_atom": 2.0, "centre_eV": -2.79, "lower_mark_eV": -5.1, "upper_mark_eV": -0.3}, "Ac 5f": {"electrons_per_atom": 0.3, "centre_eV": -3.26, "lower_mark_eV": -4.7, "upper_mark_eV": -0.3}, "H 1s": {"electrons_per_atom": 1.1, "centre_eV": -4.24, "lower_mark_eV": -5.3, "upper_mark_eV": -3.4}}, "states_at_the_fermi_level_per_eV_per_atom": 0.3, "mean_states_per_eV_per_atom_in_ranges_from_the_fermi_level": {"−1.5 to 0 eV": 0.22, "−0.3 to 0 eV": 0.31, "0 to 0.3 eV": 0.29, "0 to 1.5 eV": 0.31}, "shares_at_the_fermi_level_percent": {"La 5d": 63, "Ac 6d": 19, "La 4f": 7, "Ac 5f": 3, "H 1s": 1, "the rest": 7}, "states_at_the_fermi_level_per_eV_per_atom_of_its_element": {"La 5d": 0.75, "La 4f": 0.077, "Ac 6d": 0.66, "Ac 5f": 0.11, "H 1s": 0.006}}, "structure": {"cell": {"a": 5.728}, "sites": [["La", "3c", 0, 0.5, 0.5], ["Ac", "1a", 0, 0, 0], ["H", "8g", 0.2565, 0.2565, 0.2565]], "relaxed_in": "r²SCAN", "starting_structure": "a calculated one from the Alexandria database"}, "ground_state": {"method": "r²SCAN", "program": "our DFT code", "energy_above_hull_meV_per_atom": 3, "magnetic_order": "none"}, "notes_on_the_results": {"notes": ["Within 1.5 eV of the Fermi level the density of states, per eV and atom and averaged over about 0.1 eV, is highest (0.86) at the upper end of that range. Within 1.5 eV of the Fermi level it is lowest (0.049) at the lower end of that range."]}, "run_times": {"this_property": ["Our DFT code, r²SCAN single point with density of states (12 atoms, 6×6×6 k-mesh, 12×12×12 k-mesh for the density of states): 35 s on 4 vCPUs (Intel Xeon)."]}}